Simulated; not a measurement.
{"formula": "CaCuO2", "space_group": "P4/mmm", "property": "lattice thermal conductivity", "of": {"temperature_K": 600}, "method": {"name": "the phonons' Boltzmann equation with three-phonon, four-phonon and isotope scattering but none by spins, and wave-like tunnelling between branches, on forces from r²SCAN", "program": "The DFT code, phono3py 4.13 and FourPhonon 1.3, with our own scripts for the force constants"}, "notes": ["The crystal is taken as perfectly ordered, and any mixing of its elements on one kind of site, as in a solid solution, would usually lower the conductivity, and greatly if their masses differ widely.", "The conductivity is a mean over directions, for the perfect lattice as it is at 0 K, whether or not that survives to this temperature.", "The force constants were fitted to the forces in 70 randomly displaced supercells, without the long-range forces of Born charges, for which the crystal's gap in r²SCAN is too narrow.", "The forces are those of its antiferromagnetic order at 0 K. Heat that the spins carry is left out, and so is their scattering of phonons. In our test at 300 K, MnF₂, MnO and MnTe, and NiO and Fe₂O₃ with a U, came out at 0.7 to 1.4 times their measured conductivities, but Cr₂O₃ at 3.4 times.", "The strongest bonds set the cubic forces' share, which says little of a loosely held atom.", "The carriers' medians are weighted by the heat that each mode carries, and that of the free path needn't be the product of the other two. These medians follow whichever modes still carry the heat, so more scattering can raise them.", "Branches are counted from the lowest at each wavevector.", "The phonons' mesh has 3,825 wavevectors, and a listed mode's share of the heat is that of all its equivalent wavevectors together. The modes nearest Γ also stand for the longer waves that the mesh misses, so their shares, and those of the lowest frequencies, depend on the mesh. The four-phonon rates are sampled at random, so the lifetime and share of a mode that is scattered mostly that way can be far off.", "Tunnelling between branches is in the conductivity, and is left out of the shares of the heat and of the medians. Tunnelling isn't calculated again for any figure in grains, with one isotope or without four-phonon scattering.", "The grains' walls are taken to scatter every phonon.", "The heat capacity and the diffusivity too are the vibrations' alone.", "Wavevectors q are in the reciprocal axes of the conventional cell.", "The remaining notes are on the crystal's structure and ground state.", "A non-collinear magnetic order, of which none was calculated, may be lower.", "r²SCAN can choose the wrong magnetic order, or give one to a crystal that really has none."], "caution": "Some of these results are doubtful; see the notes after them.", "values": {"conductivity_W_per_m_K": 4.9, "conductivity_by_axis_W_per_m_K": {"a": 5.5, "b": 5.5, "c": 3.5}, "isotopically_pure_conductivity_W_per_m_K": 4.9, "conductivity_in_100_nm_grains_W_per_m_K": 4.3, "lattice_thermal_diffusivity_mm2_per_s": 1.4, "isochoric_heat_capacity_MJ_per_m3_K": 3.39, "heat_carriers": {"median_free_path_nm": 3.8, "median_speed_km_per_s": 4.0, "median_lifetime_ps": 1.0, "percent_of_heat_capacity_that_carries_half_the_heat": 5.2}, "frequency_below_which_heat_is_carried_cm-1": {"50%": 140, "90%": 322}, "percent_of_heat_by_frequency_cm-1": {"0 to 100": 32, "100 to 200": 38, "200 to 300": 17, "300 to 400": 4, "400 to 500": 2, "500 to 600": 6}, "percent_of_heat_by_branch": {"1": 15, "2": 26, "3": 24, "4": 5, "5": 7, "6": 5, "7 to 12": 18}, "modes_that_carry_the_most_heat": [{"branch": 2, "at": "q = (1/15, 0, 0)", "equivalent_wavevectors": 4, "frequency_cm-1": 31, "speed_km_per_s": 5.2, "lifetime_ps": 62, "percent_of_heat": 6.5}, {"branch": 3, "at": "q = (1/15, 1/15, 0)", "equivalent_wavevectors": 4, "frequency_cm-1": 71, "speed_km_per_s": 8.6, "lifetime_ps": 10, "percent_of_heat": 2.5}, {"branch": 3, "at": "q = (1/15, 1/15, 1/17)", "equivalent_wavevectors": 8, "frequency_cm-1": 75, "speed_km_per_s": 8.1, "lifetime_ps": 4.6, "percent_of_heat": 1.8}, {"branch": 2, "at": "q = (2/15, 0, 0)", "equivalent_wavevectors": 4, "frequency_cm-1": 61, "speed_km_per_s": 5.1, "lifetime_ps": 21, "percent_of_heat": 1.5}, {"branch": 3, "at": "q = (1/15, 0, 0)", "equivalent_wavevectors": 4, "frequency_cm-1": 47, "speed_km_per_s": 8.0, "lifetime_ps": 5.4, "percent_of_heat": 1.3}, {"branch": 1, "at": "q = (1/15, 0, 1/17)", "equivalent_wavevectors": 8, "frequency_cm-1": 36, "speed_km_per_s": 4.7, "lifetime_ps": 8.4, "percent_of_heat": 1.3}, {"branch": 3, "at": "q = (2/15, 1/15, 1/17)", "equivalent_wavevectors": 16, "frequency_cm-1": 111, "speed_km_per_s": 7.9, "lifetime_ps": 1.7, "percent_of_heat": 1.1}, {"branch": 3, "at": "q = (1/15, 0, 1/17)", "equivalent_wavevectors": 8, "frequency_cm-1": 53, "speed_km_per_s": 6.9, "lifetime_ps": 3.2, "percent_of_heat": 1.0}], "heat_capacity_weighted_anharmonic_linewidth_percent_of_frequency": 7.0, "cubic_forces_at_classical_thermal_displacements_percent_of_harmonic": 26, "four_phonon_percent_of_heat_carrying_phonons_scattering": 23, "tunnelling_percent_of_conductivity": 10}, "structure": {"cell": {"a": 3.833, "c": 3.165}, "sites": [["Ca", "1a", 0, 0, 0], ["Cu", "1d", 0.5, 0.5, 0.5], ["O", "2e", 0, 0.5, 0.5]], "relaxed_in": "r²SCAN", "starting_structure": "a calculated one from the Materials Project"}, "ground_state": {"method": "r²SCAN", "program": "dft", "energy_above_hull_meV_per_atom": 8, "magnetic_order": "antiferromagnetic"}, "notes_on_the_results": {"notes": ["The conductivity would be 37% higher without four-phonon scattering, and 1% lower in the relaxation-time approximation.", "Our own correction for the longest sound waves, which phono3py's mesh samples poorly, gives 6% of the conductivity.", "At 600 K its phonons are strongly damped. Heat then also shifts their frequencies, which is left out, and can change the value by a third or more.", "A separate calculation of its harmonic spectrum, by frozen waves, found no imaginary mode at its own wavevectors.", "The remaining notes are on the crystal's structure and ground state.", "Learned potentials relaxed some other structures of this formula and put them higher, and DFT didn't calculate them, so one may still be lower.", "Without a U, the gap in r²SCAN of a compound with moments on an open d shell can be several times too narrow."], "on_the_method": {"known_error": "In our test of r²SCAN near 300 K on 7 crystals with such strongly damped phonons, it was typically a factor of 1.4 from the measured value, and mostly too low. None of those was a metal or a magnet, or held hydrogen."}}, "run_times": {"this_property": ["Drawing of randomly displaced supercells: 1 s on 4 vCPUs (AMD EPYC).", "r²SCAN single point, 70 runs (spin-polarised): from 22 s (24 atoms, 32 k-points) to 3.2 min (32 atoms, 18 k-points) on 16 vCPUs, summing to 62 min.", "r²SCAN single point, 4 runs (24 atoms, 18 k-points, spin-polarised): 45 to 50 s each on 4 vCPUs (AMD EPYC), summing to 3.1 min.", "phono3py and FourPhonon, phonon Boltzmann transport with three-phonon scattering and randomly sampled four-phonon processes, after a fit of force constants to given forces (4 atoms, 3,825 three-phonon q-points): 2.8 min on 16 vCPUs (Intel Xeon).", "Together these used 17 vCPU-hours."]}}